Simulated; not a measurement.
{"formula": "Sc2Cu3Ga", "space_group": "R-3m", "property": "electric field gradients and quadrupole couplings", "method": {"name": "r²SCAN", "program": "dft", "known_error": "In our tests on 74 crystals, 83 quadrupole couplings of various elements lay typically 10% from the measured ones, and within 25% four times in five, though small ones can be far off."}, "notes": ["The gradients are for atoms at rest. Vzz is the tensor's principal value of largest size. A coupling is the size of eQVzz/h, for the isotope's tabulated quadrupole moment Q (Stone, IAEA, INDC(NDS)-0833, 2021)."], "caution": "Some of these results are doubtful; see the notes after them.", "values": {"sites": {"Sc": {"Vzz_1e21_V_per_m2": -0.46, "asymmetry": 0.0, "isotope": "45Sc", "quadrupole_coupling_size_MHz": 2.47, "highest_NQR_line_MHz": 0.528}, "Cu": {"Vzz_1e21_V_per_m2": -1.46, "asymmetry": 0.65, "Vzz_axis": "at 65° to its shortest bond (to Ga)", "isotope": "63Cu", "quadrupole_coupling_size_MHz": 7.76, "highest_NQR_line_MHz": 4.15}, "Ga": {"Vzz_1e21_V_per_m2": 2.31, "asymmetry": 0.0, "isotope": "69Ga", "quadrupole_coupling_size_MHz": 9.55, "highest_NQR_line_MHz": 4.78}}}, "structure": {"cell": {"a": 5.082, "c": 12.278}, "sites": [["Sc", "6c", 0, 0, 0.3746], ["Cu", "9d", 0.5, 0, 0.5], ["Ga", "3a", 0, 0, 0]], "relaxed_in": "r²SCAN", "starting_structure": "a calculated one from the Alexandria database"}, "ground_state": {"method": "r²SCAN", "program": "dft", "energy_above_hull_meV_per_atom": 31, "magnetic_order": "none"}, "notes_on_the_results": {"notes": ["By Löwdin's projections, Cu's d orbitals hold 9.70 electrons, and dxy + dx²−y² − (dxz + dyz)/2 − dz² is −0.02, with z along the axis of Vzz. These counts move charge from anions to cations, so they compare only between sites with like neighbours, and to about 0.03 electron. A positive imbalance makes Vzz more positive, but uneven p orbitals, which aren't counted, often outweigh it.", "At Sc and Ga, a coarser mesh of k-points may change the gradient by up to a quarter, or by 0.04 × 10²¹ V/m² where it is small."]}, "run_times": {"this_property": ["r²SCAN single point with electric field gradients (6 atoms, 16×16×16 k-mesh): 12 s on 16 vCPUs (AMD EPYC).", "r²SCAN single point with electric field gradients (6 atoms, 13×13×13 k-mesh): 23 s on 4 vCPUs (AMD EPYC).", "r²SCAN single point (6 atoms, 1,024 k-points): 15 s on 4 vCPUs (AMD EPYC).", "Together these used 5.7 vCPU-minutes."]}}